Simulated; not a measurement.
{"formula": "ZnP2S6", "space_group": "C2/c", "property": "point defect", "of": {"defect": "S on Zn's site"}, "method": {"name": "DD-RSH-CAM supercell at one k-point, with the atoms held where r²SCAN left them after a search in PBEsol, and corrected for its size", "program": "VASP 6.6.1, with our DFT code for the band gap and the permittivities, and pydefect 0.10.1 for the correction"}, "notes": ["Charges from +4 to −2 were calculated, in a supercell of 54 atoms whose images lie 11.2 Å apart. There, at one mean-value k-point, away from Γ, VASP relaxed 30 defect structures with PBEsol, and then, with r²SCAN, the best at each charge that the defect held. A relaxation stops, often at its first step in the second functional, once it is predicted to gain under 4 meV more in the first or 8 meV in the second, and that gain is counted. One that runs out of steps may have up to 50 meV left. The size correction (after Kumagai and Oba) uses a static permittivity of 7.5 to 10.8 by axis.", "Only the nearest neighbours are listed, so longer bonds may be left out.", "The remaining notes are on the crystal's structure and ground state.", "The gap in r²SCAN is typically 20 to 30% too narrow, by our tests."], "caution": "Some of these results are doubtful; see the notes after them.", "structure": {"cell": {"a": 12.508, "b": 12.54, "c": 5.671, "beta": 116.63}, "sites": [["Zn", "4e", 0, 0.2132, 0.25], ["P", "8f", 0.219, 0.4152, 0.3005], ["S", "8f", 0.1067, 0.0864, 0.5923], ["S", "8f", 0.1299, 0.2854, 0.1034], ["S", "8f", 0.1515, 0.44, 0.5793]], "relaxed_in": "r²SCAN", "starting_structure": "a calculated one from the Alexandria database"}, "values": {"host_band_gap_eV": 3.6, "stable_charges": [4, 0, -1, -2], "transition_levels": [{"charges": "+4/0", "above_valence_band_eV": 0.27, "below_conduction_band_eV": 3.32}, {"charges": "0/-1", "above_valence_band_eV": 2.27, "below_conduction_band_eV": 1.32}, {"charges": "-1/-2", "above_valence_band_eV": 2.66, "below_conduction_band_eV": 0.94}]}, "ground_state": {"method": "r²SCAN", "program": "our DFT code", "energy_above_hull_meV_per_atom": 45, "magnetic_order": "none"}, "notes_on_the_results": {"notes": ["VASP then ran DD-RSH-CAM on seven of the defect's structures and on the perfect cell, with the atoms held. Those are the states that were stable in r²SCAN or might become so, and the hybrid hasn't tested any other charge. The valence-band top is the perfect cell's highest level, moved by r²SCAN's step from its k-point to the true top, and the gap of 3.6 eV is DD-RSH-CAM's by our DFT code. DD-RSH-CAM's share of exact exchange falls from 100% at short range to 18% at long range, which is the inverse of the crystal's electronic permittivity, and is half way between at 0.4 Å.", "As the Fermi level rises through the gap, the defect's charge goes from +4 to 0, then −1, then −2. (+4/0) lies 0.27 eV above the valence-band top and 3.32 eV below the conduction-band bottom. It takes more than one electron at once (negative U), and there the charge +3 lies 0.26 eV higher, +2 lies 0.49 eV higher and +1 lies 0.14 eV higher. (0/−1) lies 2.27 eV above the valence-band top and 1.32 eV below the conduction-band bottom. (−1/−2) lies 2.66 eV above the valence-band top and 0.94 eV below the conduction-band bottom.", "Counting from the valence-band top, the study from r²SCAN's energies, in HSE06's gap of 3.0 eV, has (+2/+1) at 0.01 eV; (+1/0) at 0.09 eV; (0/−1) at 1.84 eV; (−1/−2) at 2.17 eV. That puts (+2/+1) 3.04 eV, (+1/0) 2.95 eV, (0/−1) 1.20 eV and (−1/−2) 0.87 eV below HSE06's conduction-band bottom. Not all of that study's levels are settled.", "At a charge of +4, it has 2 S at 2.07 Å, where Zn had 4 S at 2.32 to 2.40 Å (of which 2 S are now 3.22 to 3.47 Å away), and lies 0.5 Å off the site, and 2 S atoms have moved 0.9 to 1.1 Å away from the defect's site, and two S have formed a bond of 2.16 Å. At a charge of 0, it has 2 S at 2.01 to 2.08 Å, where Zn had 4 S at 2.32 to 2.40 Å (of which 2 S are now 2.98 to 3.48 Å away), and lies 1.2 Å off the site. At a charge of −1, with one unpaired electron and 63% of the atoms' spin on one S, it has 1 S at 1.96 Å, where Zn had 4 S at 2.32 to 2.40 Å (of which 3 S are now 2.94 to 3.13 Å away), and lies 0.8 Å off the site. At a charge of −2, it has 3 S at 2.22 to 2.45 Å, where Zn had 4 S at 2.32 to 2.40 Å (of which 2 S are now 3.16 to 3.26 Å away), and lies 0.9 Å off the site.", "At a charge of +1, DD-RSH-CAM leaves a force of 0.8 eV/Å, net of any in the perfect cell, on an atom of a localised state that misses being stable by 0.14 eV, so that state might gain up to some tenths of an eV by relaxing.", "That near the valence-band top, and at so high a charge, (+4/0) may not lie in the gap at all, given the error of the correction for the cell's size."], "on_the_method": {"known_error": "This sort of defect wasn't checked systematically, but donors' levels deeper than 0.1 eV were 0.4 eV from measured ones on average, and anion vacancies' 0.2 eV."}}, "run_times": {"this_property": ["Our DFT code, r²SCAN DFPT permittivity and Born charges with their ground state (18 atoms, 45 k-points, further k-points of its own for the field's response): 20 s on 16 vCPUs (AMD EPYC).", "Our DFT code, RPA@r²SCAN dielectric matrix at one q-point with its ground state (18 atoms, 2 k-points, 1,659 empty bands, 150 eV screening cutoff): 56 s on 16 vCPUs (Intel Xeon).", "Our DFT code, DD-RSH-CAM single point (18 atoms, 24 k-points): 2.6 min on 16 vCPUs (Intel Xeon).", "Our DFT code, DD-RSH-CAM's screened stand-in single point with band energies (18 atoms, 24 k-points, bands at 3 k-points): 3.3 min on 16 vCPUs (Intel Xeon).", "Our DFT code, r²SCAN single point (18 atoms, 24 k-points): 16 s on 4 vCPUs (Intel Xeon).", "Our DFT code, HSE06 single point with band energies (18 atoms, 24 k-points, bands at 3 k-points): 69 s on 16 vCPUs (AMD EPYC).", "Our DFT code, r²SCAN single point with band energies (18 atoms, 45 k-points, bands at 4 k-points): 18 s on 4 vCPUs (Intel Xeon).", "Our DFT code, r²SCAN DFPT Γ-point phonons, permittivity and Born charges with their ground state (18 atoms, 45 k-points, further k-points of its own for the field's response): 35 s on 16 vCPUs (AMD EPYC).", "pydefect, finite-size charge corrections, 37 runs: 1 to 3 s each on 4 vCPUs (AMD EPYC), summing to 71 s.", "Its runs, timed or not, include those on the perfect crystal, and the semilocal search for the defect's structures."]}}